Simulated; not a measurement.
{"formula": "Na2ZrMo3O12", "space_group": "C2/c", "property": "orbital make-up of the electronic states", "method": {"name": "r²SCAN, with Löwdin's projections of the states", "program": "our DFT code", "known_error": "In our tests on 61 crystals, our DFT code and VASP agreed within 0.05 eV on a centre and 1 point on a share nine times in ten, but another choice of orbitals often changes a share by 10 to 60% of itself, and typically moves a centre by 0.1 eV, or by 0.3 for an early metal's d and 0.7 for a metal's p."}, "notes": ["Our DFT code projects the states on free atoms' orbitals, made orthogonal by Löwdin's method, and our own script averages over energy, so counts and shares are approximate.", "A shell's centre is the mean energy of the middle 80% of its filled states, over all its element's atoms, and its marks are the means around their 10% and 90% points. Its count includes its share of the bonds, so a formally empty shell has one too.", "What a shell has below the lowest energy that is counted, as in the 2s bands of N, O and F, is left out, so its count can be short.", "Energies are from the valence-band top, and states are counted down to −12 eV. A shell may have gaps between its marks, so its centre is a mean and needn't be a level. Weight in a distant band can pull a mark far out, and the centre too.", "The shares of the highest filled and the lowest empty state are means over any states that are degenerate with them. Those within 0.3 eV can differ, since a flatter band nearby can outweigh that state.", "The rest of the states lies in shells that aren't named, such as most elements' outer s, or in no orbital, as between the atoms. Most metals' empty p shells aren't projected on, so their neighbours' counts and shares take in part of that weight.", "The remaining notes are on the crystal's structure and ground state.", "A real form can lie above another if it is made at high pressure or temperature. DFT can also misrank two forms, as r²SCAN puts rutile above anatase, and hcp Co above bcc.", "In a wide-gap oxide of Ti, V, Nb, Ta, Mo or W, the gap in r²SCAN is typically 0 to 15% below the measured edge of absorption, by our tests."], "caution": "The crystal's structure or ground state is in some doubt; see the notes after the results.", "structure": {"cell": {"a": 16.334, "b": 11.291, "c": 5.014, "beta": 103.75}, "sites": [["Na", "8f", 0.1625, 0.12, 0.4069], ["Zr", "4e", 0, 0.3742, 0.25], ["Mo", "4e", 0, 0.8562, 0.25], ["Mo", "8f", 0.1633, 0.3933, 0.8946], ["O", "8f", 0.0492, 0.23, 0.5222], ["O", "8f", 0.0731, 0.4619, 0.624], ["O", "8f", 0.0785, 0.0561, 0.9462], ["O", "8f", 0.103, 0.3092, 0.0869], ["O", "8f", 0.2184, 0.2958, 0.7441], ["O", "8f", 0.2323, 0.4705, 0.1628]], "relaxed_in": "r²SCAN", "starting_structure": "a measured one from the Crystallography Open Database"}, "values": {"filled_shells": {"Zr 4d": {"electrons_per_atom": 1.7, "centre_eV": -3.57, "lower_mark_eV": -5.2, "upper_mark_eV": -1.3}, "Mo 4d": {"electrons_per_atom": 3.4, "centre_eV": -3.93, "lower_mark_eV": -5.1, "upper_mark_eV": -2.3}, "O 2p": {"electrons_per_atom": 4.8, "centre_eV": -2.27, "lower_mark_eV": -4.7, "upper_mark_eV": -0.4}}, "shares_within_0.3_eV_of_the_valence_band_top_percent": {"O 2p": 97, "Mo 4d": 1, "the rest": 2}, "shares_within_0.3_eV_of_the_conduction_band_bottom_percent": {"Mo 4d": 57, "O 2p": 27, "Zr 4d": 11, "the rest": 5}, "shares_of_the_highest_filled_state_percent": {"O 2p": 98, "the rest": 1}, "shares_of_the_lowest_empty_state_percent": {"Mo 4d": 58, "O 2p": 22, "Zr 4d": 13, "the rest": 7}}, "ground_state": {"method": "r²SCAN", "program": "our DFT code", "energy_above_hull_meV_per_atom": 7, "magnetic_order": "none"}, "notes_on_the_results": {"notes": ["The remaining notes are on the crystal's structure and ground state.", "The crystal lies 7 meV per atom above another structure of this formula, one built by analogy with a form of Na₂ThMo₃O₁₂, in space group C2/c too but with its atoms arranged differently."]}, "run_times": {"this_property": ["Our DFT code, r²SCAN single point with density of states (36 atoms, 45 k-points, 432-point k-mesh for the density of states): 70 s on 16 vCPUs (AMD EPYC)."]}}